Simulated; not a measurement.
{"series": "Ions by the loss of CF3 from GeMeₙ(CF3), in the gas", "what_changes": "the number of Me ligands, n", "about": "These values are gathered from the members' own records, and the series may have further members that aren't given here. A pair of members is compared in the methods that have both. The methods disagree on it if two put it in opposite orders, each by more than any stated margin, and it's otherwise too close to tell if one is within that margin. Signs are counted likewise. A percentage is null where the mean size is within the margin. Agreement between methods doesn't show that they're right.", "quantities": [{"quantity": "the threshold at 0 K of dissociative attachment, with the electron on what is lost, in eV", "methods_and_checks": ["A threshold is the least energy that an electron has to bring for the parts at rest, with no barrier or resonance calculated, and a negative one means that the step gives out energy. Single points in PySCF, in a triple-zeta basis with diffuse functions (quadruple zeta for CCSD(T)), on ωB97X-D3(BJ) structures, with a shared spin–orbit shift and, unless the value is vertical, zero-point energy. A member may never have been made. Each ion has the lowest form that any start reached. Other isomers weren't searched for, and may lie lower. Thresholds of attachment aren't checked against measurements."], "members": [{"member": "e⁻ + Ge(CF3) → Ge + CF3⁻", "note": "One determinant may give only part of the spin–orbit lowering of the free Ge, so thresholds that produce it may be too high.", "ωB97M-V": 0.79, "PBE0-D3(BJ)": 0.98, "r²SCAN-D4": 0.95, "B2GP-PLYP-D3(BJ)": 0.88, "CCSD(T)": 0.79}, {"member": "e⁻ + GeMe(CF3) → GeMe + CF3⁻", "ωB97M-V": 1.02, "PBE0-D3(BJ)": 1.15, "r²SCAN-D4": 1.1, "B2GP-PLYP-D3(BJ)": 1.1, "CCSD(T)": 1.06}, {"member": "e⁻ + GeMe2(CF3) → GeMe2 + CF3⁻", "note": "GeMe2 keeps 1 imaginary mode, of up to 65i cm⁻¹, which pushing the atoms that way didn't remove.", "ωB97M-V": 0.29, "PBE0-D3(BJ)": 0.6, "r²SCAN-D4": 0.64, "B2GP-PLYP-D3(BJ)": 0.46, "CCSD(T)": 0.38}, {"member": "e⁻ + GeMe3(CF3) → GeMe3 + CF3⁻", "ωB97M-V": 1.77, "PBE0-D3(BJ)": 1.87, "r²SCAN-D4": 1.79, "B2GP-PLYP-D3(BJ)": 1.86}], "agreement": {"margin": 0.05, "all methods": {"on_each_member's_sign": {"agree": 4, "disagree": 0}, "on_each_pair's_order": {"agree": 6, "disagree": 0}}, "PBE0-D3(BJ) against ωB97M-V": {"on_each_member's_sign": {"agree": 4, "disagree": 0}, "on_each_pair's_order": {"agree": 6, "disagree": 0}, "mean_difference": 0.182, "mean_absolute_difference_as_percent_of_the_mean_size": 18.9, "mean_absolute_difference_in_changes_between_members_as_percent_of_their_mean_size": 14.8}, "r²SCAN-D4 against ωB97M-V": {"on_each_member's_sign": {"agree": 4, "disagree": 0}, "on_each_pair's_order": {"agree": 6, "disagree": 0}, "mean_difference": 0.153, "mean_absolute_difference_as_percent_of_the_mean_size": 15.8, "mean_absolute_difference_in_changes_between_members_as_percent_of_their_mean_size": 22.9}, "B2GP-PLYP-D3(BJ) against ωB97M-V": {"on_each_member's_sign": {"agree": 4, "disagree": 0}, "on_each_pair's_order": {"agree": 6, "disagree": 0}, "mean_difference": 0.108, "mean_absolute_difference_as_percent_of_the_mean_size": 11.1, "mean_absolute_difference_in_changes_between_members_as_percent_of_their_mean_size": 5.8}, "CCSD(T) against ωB97M-V": {"on_each_member's_sign": {"agree": 3, "disagree": 0}, "on_each_pair's_order": {"agree": 3, "disagree": 0}, "mean_difference": 0.0433, "mean_absolute_difference_as_percent_of_the_mean_size": 6.2, "mean_absolute_difference_in_changes_between_members_as_percent_of_their_mean_size": 12.3}}}, {"quantity": "the threshold at 0 K of dissociative ionisation, in eV", "methods_and_checks": ["A threshold is the least energy that an electron has to bring for the parts at rest, with no barrier or resonance calculated, and a negative one means that the step gives out energy. Single points in PySCF, in a triple-zeta basis with diffuse functions (quadruple zeta for CCSD(T)), on ωB97X-D3(BJ) structures, with a shared spin–orbit shift and, unless the value is vertical, zero-point energy. A member may never have been made. Each ion has the lowest form that any start reached. Other isomers weren't searched for, and may lie lower. The check that follows covers only the members that are marked as within it. On 16 measured thresholds of dissociative ionisation (of halomethanes, three hydrides and three carbonyls), ωB97M-V is off by a mean of 0.25 eV (2.1%), which passes the limit of 3% that was set beforehand, as do its trends."], "members": [{"member": "e⁻ + Ge(CF3) → Ge⁺ + CF3 + 2 e⁻", "ωB97M-V": 10.29, "PBE0-D3(BJ)": 10.3, "r²SCAN-D4": 10.41, "B2GP-PLYP-D3(BJ)": 10.25, "CCSD(T)": 10.35}, {"member": "e⁻ + GeMe(CF3) → GeMe⁺ + CF3 + 2 e⁻", "ωB97M-V": 9.75, "PBE0-D3(BJ)": 9.67, "r²SCAN-D4": 9.73, "B2GP-PLYP-D3(BJ)": 9.71, "CCSD(T)": 9.84}, {"member": "e⁻ + GeMe2(CF3) → GeMe2⁺ + CF3 + 2 e⁻", "ωB97M-V": 9.97, "PBE0-D3(BJ)": 9.83, "r²SCAN-D4": 9.86, "B2GP-PLYP-D3(BJ)": 9.92, "CCSD(T)": 10.1}, {"member": "e⁻ + GeMe3(CF3) → GeMe3⁺ + CF3 + 2 e⁻", "ωB97M-V": 9.84, "PBE0-D3(BJ)": 9.63, "r²SCAN-D4": 9.66, "B2GP-PLYP-D3(BJ)": 9.77}], "agreement": {"margin": 0.05, "all methods": {"on_each_member's_sign": {"agree": 4, "disagree": 0}, "on_each_pair's_order": {"agree": 5, "disagree": 1}}, "PBE0-D3(BJ) against ωB97M-V": {"on_each_member's_sign": {"agree": 4, "disagree": 0}, "on_each_pair's_order": {"agree": 5, "disagree": 0, "too_close_to_tell": 1}, "mean_difference": -0.105, "mean_absolute_difference_as_percent_of_the_mean_size": 1.1, "mean_absolute_difference_in_changes_between_members_as_percent_of_their_mean_size": 41.1}, "r²SCAN-D4 against ωB97M-V": {"on_each_member's_sign": {"agree": 4, "disagree": 0}, "on_each_pair's_order": {"agree": 5, "disagree": 1}, "mean_difference": -0.0475, "mean_absolute_difference_as_percent_of_the_mean_size": 1.1, "mean_absolute_difference_in_changes_between_members_as_percent_of_their_mean_size": 56.6}, "B2GP-PLYP-D3(BJ) against ωB97M-V": {"on_each_member's_sign": {"agree": 4, "disagree": 0}, "on_each_pair's_order": {"agree": 6, "disagree": 0}, "mean_difference": -0.05, "mean_absolute_difference_as_percent_of_the_mean_size": 0.5, "mean_absolute_difference_in_changes_between_members_as_percent_of_their_mean_size": 5.7}, "CCSD(T) against ωB97M-V": {"on_each_member's_sign": {"agree": 3, "disagree": 0}, "on_each_pair's_order": {"agree": 3, "disagree": 0}, "mean_difference": 0.0933, "mean_absolute_difference_as_percent_of_the_mean_size": 0.9, "mean_absolute_difference_in_changes_between_members_as_percent_of_their_mean_size": 13.0}}}, {"quantity": "the threshold at 0 K of dissociative attachment, with the electron on what remains, in eV", "methods_and_checks": ["A threshold is the least energy that an electron has to bring for the parts at rest, with no barrier or resonance calculated, and a negative one means that the step gives out energy. Single points in PySCF, in a triple-zeta basis with diffuse functions (quadruple zeta for CCSD(T)), on ωB97X-D3(BJ) structures, with a shared spin–orbit shift and, unless the value is vertical, zero-point energy. A member may never have been made. Each ion has the lowest form that any start reached. Other isomers weren't searched for, and may lie lower. Thresholds of attachment aren't checked against measurements."], "members": [{"member": "e⁻ + Ge(CF3) → Ge⁻ + CF3", "ωB97M-V": 1.47, "PBE0-D3(BJ)": 1.16, "r²SCAN-D4": 1.02, "B2GP-PLYP-D3(BJ)": 1.38, "CCSD(T)": 1.28}, {"member": "e⁻ + GeMe(CF3) → GeMe⁻ + CF3", "ωB97M-V": 2.14, "PBE0-D3(BJ)": 1.8, "r²SCAN-D4": 1.64, "B2GP-PLYP-D3(BJ)": 2.01, "CCSD(T)": 2.0}, {"member": "e⁻ + GeMe2(CF3) → GeMe2⁻ + CF3", "ωB97M-V": 1.67, "PBE0-D3(BJ)": 1.53, "r²SCAN-D4": 1.45, "B2GP-PLYP-D3(BJ)": 1.62, "CCSD(T)": 1.61}, {"member": "e⁻ + GeMe3(CF3) → GeMe3⁻ + CF3", "ωB97M-V": 2.39, "PBE0-D3(BJ)": 2.27, "r²SCAN-D4": 2.16, "B2GP-PLYP-D3(BJ)": 2.36}], "agreement": {"margin": 0.05, "all methods": {"on_each_member's_sign": {"agree": 4, "disagree": 0}, "on_each_pair's_order": {"agree": 6, "disagree": 0}}, "PBE0-D3(BJ) against ωB97M-V": {"on_each_member's_sign": {"agree": 4, "disagree": 0}, "on_each_pair's_order": {"agree": 6, "disagree": 0}, "mean_difference": -0.228, "mean_absolute_difference_as_percent_of_the_mean_size": 11.9, "mean_absolute_difference_in_changes_between_members_as_percent_of_their_mean_size": 25.7}, "r²SCAN-D4 against ωB97M-V": {"on_each_member's_sign": {"agree": 4, "disagree": 0}, "on_each_pair's_order": {"agree": 6, "disagree": 0}, "mean_difference": -0.35, "mean_absolute_difference_as_percent_of_the_mean_size": 18.3, "mean_absolute_difference_in_changes_between_members_as_percent_of_their_mean_size": 32.8}, "B2GP-PLYP-D3(BJ) against ωB97M-V": {"on_each_member's_sign": {"agree": 4, "disagree": 0}, "on_each_pair's_order": {"agree": 6, "disagree": 0}, "mean_difference": -0.075, "mean_absolute_difference_as_percent_of_the_mean_size": 3.9, "mean_absolute_difference_in_changes_between_members_as_percent_of_their_mean_size": 10.5}, "CCSD(T) against ωB97M-V": {"on_each_member's_sign": {"agree": 3, "disagree": 0}, "on_each_pair's_order": {"agree": 3, "disagree": 0}, "mean_difference": -0.13, "mean_absolute_difference_as_percent_of_the_mean_size": 7.4, "mean_absolute_difference_in_changes_between_members_as_percent_of_their_mean_size": 19.4}}}]}